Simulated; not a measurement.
{"formula": "V2MnFe", "space_group": "P4/mmm", "property": "relaxed structure and formation energy", "method": {"name": "r²SCAN", "program": "dft", "known_error": "On magnetic metals in our tests, it missed measured formation enthalpies by 0.08 eV per atom and volumes by 2% on average. Its competing phases and elements may have used any of our builds. Put on one zero, their energies agreed within 0.13 meV per atom in nine of ten, but about one magnetic run in fifty ended in another state."}, "notes": ["A learned potential took the relaxation's first steps, and DFT finished it. No distortion of lower symmetry was looked for, except any that an order of spins or orbitals brings, so the crystal may be unstable against one.", "The hull is built from a list of measured and predicted phases of these elements, in the same method. Most of those were relaxed by a learned potential and then loosely by DFT, which in a few left the potential's cell as it was.", "In our tests the cohesive energies of 22 transition metals missed by 0.4 eV per atom on average, and a compound carries its elements' errors in proportion.", "The states at the Fermi level are averaged over about 0.1 eV.", "The formation energy is relative to bcc V, antiferromagnetic δ-Mn (lower in r²SCAN than its usual form) and ferromagnetic bcc Fe.", "r²SCAN puts the magnetic metals Cr, Fe and Co too low in energy beside many of their compounds, so one that has been made can seem unstable, most of all where that element is among its competing phases. In our tests, the formation energies of CoSb, Co₂P, Zr₂Co, HfCo₂, FeGe, FeSi and Cr₃Si lay about 0.1 to 0.2 eV per atom above measured ones, but those of Pt's alloys with Cr or Fe (CrPt₃, FePt, FePt₃ and Fe₃Pt) lay about as far below.", "r²SCAN can give a metal moments that are too large, or that the real one lacks, and can choose the wrong order.", "r²SCAN's large moments on V made several metals' volumes over 5% too large in our tests."], "caution": "Some of these results are doubtful; see the notes after them.", "structure": {"cell": {"a": 2.98, "c": 5.973}, "sites": [["V", "2g", 0, 0, 0.2538], ["Mn", "1c", 0.5, 0.5, 0], ["Fe", "1d", 0.5, 0.5, 0.5]], "relaxed_in": "r²SCAN", "before_relaxation": {"source": "a calculated one from the Alexandria database", "space_group": "P4/mmm", "cell": {"a": 2.876, "c": 5.716}, "sites": [["V", "2g", 0, 0, 0.2477], ["Mn", "1c", 0.5, 0.5, 0], ["Fe", "1d", 0.5, 0.5, 0.5]]}}, "values": {"formation_energy_eV_per_atom": -0.152, "energy_above_hull_meV_per_atom": 15, "cohesive_energy_eV_per_atom": 4.46, "band_gap_eV": 0.0, "states_at_fermi_level_per_eV_per_atom": 0.39, "unenhanced_sommerfeld_coefficient_mJ_per_K2_per_mol_of_atoms": 0.91, "density_g_per_cm3": 6.66, "volume_Å3_per_atom": 13.26, "magnetic_order": "ferrimagnetic", "kind_of_order_is_decided_in_this_method": true, "net_moment_μB_per_formula_unit": 1.0, "dimensions_of_bonding": 3, "is_polar": false, "nearest_neighbours_Å": {"V–Fe": 2.57, "V–Mn": 2.6}, "neighbours": {"V": "4 Fe at 2.57 Å, 4 Mn at 2.60 Å and 6 V (1 at 2.94, 4 at 2.98 and 1 at 3.03 Å)", "Mn": "8 V at 2.60 Å, 4 Mn at 2.98 Å and 2 Fe at 2.99 Å", "Fe": "8 V at 2.57 Å, 4 Fe at 2.98 Å and 2 Mn at 2.99 Å"}, "lowest_mixture_of_other_formulas": [{"formula": "VMn", "space_group": "Pm-3m", "share_of_atoms": 0.5, "formation_energy_eV_per_atom": -0.224, "structure_is_from": "the Materials Project"}, {"formula": "VFe2", "space_group": "I4/mmm", "share_of_atoms": 0.3, "formation_energy_eV_per_atom": -0.127, "structure_is_by_analogy": true}, {"formula": "V3Fe", "space_group": "P4/mmm", "share_of_atoms": 0.2, "formation_energy_eV_per_atom": -0.085, "structure_is_by_analogy": true}], "energy_above_that_mixture_meV_per_atom": 15}, "notes_on_the_results": {"notes": ["Another structure of this formula, one from the Materials Project in space group Fm-3m, is level with the crystal, and has nearly the same volume."]}, "run_times": {"relaxation_and_ground_state": ["The learned potential PET-OMat, first guess at the structure, which DFT may not use (4 atoms): 9 s on 4 vCPUs (AMD EPYC).", "r²SCAN single point (4 atoms, 192 k-points, spin-polarised): 35 s on 4 vCPUs (AMD EPYC).", "r²SCAN relaxation, 2 runs (4 atoms, 810 k-points): 14 s (7 steps) and 22 s (spin-polarised, 9 steps) on 4 vCPUs (AMD EPYC).", "r²SCAN relaxation, 2 runs (spin-polarised): 17 s (8 atoms, 350 k-points, 6 steps) and 18 s (4 atoms, 3,872 k-points, 5 steps) on 16 vCPUs (AMD EPYC).", "r²SCAN single point, 15 runs (light settings): from 6 s (4 atoms, 800 k-points) to 30 s (8 atoms, 400 k-points, spin-polarised) on 4 vCPUs (AMD EPYC), summing to 4.2 min.", "r²SCAN single point, 5 runs (8 atoms, spin-polarised): from 9 s to 22 s (both of those: 400 k-points, light settings) on 16 vCPUs (AMD EPYC), summing to 74 s.", "r²SCAN single point with band energies (4 atoms, 3,872 k-points, bands at 364 k-points, spin-polarised): 11 s on 16 vCPUs (AMD EPYC).", "Together these used 54 vCPU-minutes."]}}